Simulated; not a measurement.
{"film": "NiAl", "face": "NiAl(100)", "precursor": "Ni(CH2CHCH2)2", "co_reactants": ["AlH(CH3)2"], "about": "A calculated cycle of thermal atomic layer deposition (ALD), in growth on one face of the film itself, so it says nothing of nucleation on another material. Its values are calculated, and use a measurement only where they say so. The precursor and the process may never have been tried, and volatility wasn't calculated. * marks an adsorbed species, (g) a gas and (s) a solid. Formulas show which atoms are joined, and no multiple bonds.", "caveat": "In rev-vdW-DF2's tests of this slab with Cl, CO and an adatom, a finer k-mesh than the energies' moved an energy of adsorption by up to 0.02 eV (1.4%), a wider cell (where the site was the same) by 0.007 eV (0.4%), and more held layers by 0.03 eV (1.9%), where the percentages are of those energies' mean size.", "series": ["Thermal ALD on NiAl(100) with AlH(CH3)2, in which the metal's precursor changes", "Thermal ALD on NiAl(100) from Ni(CH2CHCH2)2, in which the co-reactant changes", "Thermal ALD from Ni(CH2CHCH2)2 and AlH(CH3)2, in which the film or its face changes"], "conditions": "Ni(CH2CHCH2)2 at 10 Pa for 2 s, then AlH(CH3)2 at 100 Pa for 10 s, each followed by 5 s in vacuum. Single AlH(CH3)2 units are in equilibrium with larger molecules, which are taken to land as such units with no barrier.", "method": {"slab": "The slab was cut from the crystal at rev-vdW-DF2's lattice (a = 2.881 Å), and is 8.6 Å thick, with its lowest 57% of atoms held and Al outermost. In rev-vdW-DF2 its surface energy is 26% above that of the lowest face that was tried, (110), at chemical potentials midway between those of the film's equilibria with its two neighbouring solids.", "dft": "Plane-wave PAW DFT in our DFT code. Each adsorbed fragment and each step was calculated alone on a slab about 11 to 14 Å wide. Learned potentials proposed poses and paths, and rev-vdW-DF2 gave the structures and the adsorbates' harmonic vibrations. r²SCAN+rVV10, optB88-vdW and RPBE are single points on those. optB88-vdW is close kin to rev-vdW-DF2, so their agreement shows little. RPBE has no dispersion, and can leave a molecule unbound on those structures, which acts as a false barrier to its landing, so its kinetics means little for bulky precursors.", "network": "The steps were listed by rule: the loss of each ligand, the scissions of small fragments, chosen transfers of H and of ligands, and the ways to volatile products. A step outside that list may be faster. A metal complex or silane that any of our cycles doses is taken only in the pose in which it lands, even where a step makes it on the face. Some have a form that is lower by 0.2 to about 2 eV, so such a step can be far too slow. A larger ligand breaks down only by the one or two routes that a rough search with the learned potential PET-MAD found easiest, and takes H in one order. That choice matters: for one Ru precursor, adding other cycles' carbon fragments cut the growth 7 to 600 times, and the precursor's own deposition thousands of times. The co-reactant by itself runs on all this cycle's steps, which depend on the precursor's ligands, so its own deposit, and whether growth counts as self-limited, can differ greatly between cycles on one face.", "rates": "Harmonic transition-state theory, on the adsorbates' own modes less a saddle's lowest, with those under 50 cm⁻¹ raised to that, and ideal gases with their full entropy. There's no tunnelling, and equivalent paths count once. Diffusion and a molecule's landing in its adsorbed state are assumed to have no barrier. An atom joins or leaves a solid, with no barrier, as a bare adatom. On a flat face a lone one usually lies well above the solid, so the last ligand may leave more easily at a real step or island. A metal atom can also do so with one of the face's O, as at a kink, and in a further run with one halogen. Either can give etching, which may or may not be real. Where DFT's layers of a compound film's own elements, or of Al or Zn, gather into islands, atoms also pass straight between those and the solids, which can speed etching as well as growth, though a step's values are a lone adatom's. Other atoms first have to leave theirs.", "simulation": "Our own mean-field rate equations, with 15 sites a nm² and nothing fitted to measurements, ran from the clean face for up to 100 cycles. Residues can go on building up for thousands, so even a growth that isn't marked as still changing may later fall, or stop. By-products never return, one with a metal, Si or B but no C or H leaves no faster than its vapour pressure in that functional allows (where it isn't also a reactant, and the calculated solids and 100 Pa of O2 can make it up; RPBE's is often many powers of ten above the others', and can give false etching), and the face keeps its structure. In a cycle, residues stay on top and block the face, and a solid that their chemical potentials favour is only noted. The precursor was also run by itself, on the steps that all its cycles on this face share, and once more with its metal's carbides, nitrides, oxides and phosphides free to grow and one atomic layer of the film within reach. Any carbon of its own can also become graphite, with no barrier, in a third such run, and in no other. In those three its own O, and its N except on a nitride, are crowded as its other fragments are. No other solid has a surface of its own, so the model can miss the growth of an oxide that ends a real window. The cycles ended sooner only where they repeated exactly, or were very slow to integrate. Any others are marked as still changing if their deposit varied by over 5% plus 0.005 atoms a nm² in the last 30, unless they swing. A swing's mean can depend on the time steps. The metal and each calculated compound of the film's two elements can grow, with no barrier to nucleation or to mixing, though a bare metal atom reaches a compound only through its pure solid, and one atomic layer of the earlier film can react in each cycle, or in the whole of a reactant's run by itself. Many windows rest on that depth. Bare foreign adatoms that are under 1e-20 a site name no solid, unless the face also holds islands of them, or bare carbon chains.", "crowding": "A fragment's binding weakens as in DFT's layers of it, or of one with the same two or more atoms other than H, and steeply beyond the densest, which a small cell can make too sharp for a large ligand. Any other, and NH3, is raised by the layer's spreading pressure times its van der Waals footprint, and if it's volatile by at most its binding. Any attraction in DFT's layers is left out, unless single atoms gather into islands. A gas with a calculated vapour pressure counts as volatile above 1e-4 Pa, a sharp switch that can itself start or stop the growth. Only this cycle's own layers lend their curves, so another cycle on this face may crowd the same fragment differently. A molecule that may lie on top of the layer takes almost no room, so one that evaporates slowly can pile up past a layer. A metal complex's saddle is raised as its reactants are, and any other by the mean of its two sides. There are no hydrogen bonds between unlike species, so NH3 and H2O are hindered too much. In 5678 of our rev-vdW-DF2 calculations of a fragment or a saddle in a layer of another, made after this rule was chosen, the mean rise was 0.52 eV, and 0.80 eV by this rule, whose mean error was 0.50 eV (77% of the rises' mean size). 40% of those layers were of O, CO, Cl or F, and 75% on pure metals. A full layer can jam, since a step's products need their whole size in it, which can give a false lack of growth. Growth can be very sensitive to those sizes: making one residue 7% smaller cut one cycle's a hundredfold, and giving fragments that differ only in H their own sizes, in place of one, moved some onsets by over 200 K, in several functionals alike. The model also assumes that H crowds only H, that bare metal atoms crowd only each other, that a co-reactant's own O, N, halogen, Si, B, Al or Zn species crowd only each other (but for O beside a halide or oxide precursor), and that all the rest crowd each other. In DFT's layers those groups do crowd each other. The assumption stands in for a real layer's defects and for reactions on top of it, so the groups' amounts can add up to more than a real face holds. One further run has a single group. Where a layer was calculated in two cells, and its lone fragment binds more strongly in the wider one than in the narrower, that gain is left out, as is any smaller repulsion."}, "checks_against_measurements": ["This model missed our pass mark against published processes (70% of each outcome right, and temperatures within 50 K, better than guessing their median and 75% in order). So did an earlier version, whose cases guided its changes. It ran at its own doses, on flat faces, and is fitted to no case, but wasn't built blind to any. Growth counted, self-limited or not, at any temperature that the paper tried, unless one foreign solid stayed favoured. The figures are rev-vdW-DF2's. Its new cases are too few for a pass. Of 6 processes that grew the metal, it grew it in 3, but all of those are just old cases with one more dose. In 6 that grew an oxide or a nitride, it grew no metal, but nothing else either. For 7 precursors, its temperatures of decomposition were a mean 219 K from the published ones (42% of the absolute temperature; +162 K with its sign), or 120 K (23%; +40 K) if their carbon can become graphite, against 85 K for guessing their median. Many of the published ones are only upper bounds, and one is disputed. On the old cases, which are no test of the changes, it grew the metal in 19 of the 24 that did (RPBE in 4, and rev-vdW-DF2 in 2 if every adsorbate crowds every other), and wrongly in 3 of the 11 that didn't. It was off by 78 K (16%; +58 K) in 18 lowest reported temperatures of growth, against 47 K for guessing, and by 267 K (50%; +255 K) in 8 of decomposition, or 126 K (24%; +37 K) with graphite, against 86 K. Temperatures outside 50 to 650 °C count as those ends, and without graphite 9 of the 15 precursors didn't decompose below 650 °C. Most of the processes that grew the metal burn the ligands of Ru, Rh or Ir, and none confirms the model's growth from a chloride, or of a silicide or an aluminide.", "The model also missed our pass mark on published processes for Co, Cu, Ni, Pt, W and four nitrides, with no silicide or aluminide among them. They were listed beforehand, but the model was then changed after runs on closely related cycles, and a few weren't calculated. In rev-vdW-DF2 it grew the metal in 13 of 15 that did (7 if every adsorbate crowds every other, and 4 in RPBE), though two of those were only a Cu precursor's own decomposition. The count stayed at 13 until more of nitrogen's steps were added, which made it 14, but that came after these results had been seen, so the gain is no test. It grew the metal in just 2 of 12 more that had been set aside as poorer tests. It grew a conducting nitride in 2 of 10 that did, and only from 450 °C. Of 28 that gave an oxide, another nitride or nothing, it wrongly grew the conductor in 11 (4 with that crowding), and nothing in 14. With O₂ or O₃ as the only co-reactant, all 12 processes of Co, Cu, Ni and W really gave oxides, but it gave the metal in 7. It was off by a mean 122 K (23% of the absolute temperature; +89 K with its sign) in 11 lowest reported temperatures of growth, most of all on the nitrides, against 79 K for guessing their median. In 11 temperatures of decomposition, many only bounds and none on Cu or Ni, it was off by 264 K (51%; +264 K), or 135 K (26%; +84 K) with graphite, against 66 K. Those figures count as 650 °C the 2 that didn't grow below that, and the 7 that didn't decompose (1 with graphite).", "Against the tabulated enthalpies of 26 whole reactions of 12 precursors (halides, carbonyls and RuO₄), for each molecule of precursor, the mean absolute error was 1.57 eV (47% of the mean size) in rev-vdW-DF2, 1.59 (47%) in r²SCAN+rVV10, 1.94 (57%) in optB88-vdW and 1.76 (52%) in RPBE. Every one was too far uphill in every method, so the methods' spread doesn't show this error. VASP repeated three of them in all but RPBE, and was a further 0.05 to 0.36 eV uphill (2% to 13% of the error). In rev-vdW-DF2, 93 differences between them of over 0.3 eV (5.1 on average) were 15% off, and 95% had the right sign. So rev-vdW-DF2 missed our pass mark (0.5 eV and 15%). For 3 that burn two precursors' ligands, the mean absolute error was 5.53 eV (8.9% of the mean size) in rev-vdW-DF2, 4.46 (7.1%) in r²SCAN+rVV10, 5.67 (9.1%) in optB88-vdW and 4.88 (7.8%) in RPBE. So rev-vdW-DF2 missed our pass mark (the same).", "Against 15 barriers of small molecules on Ru, Rh, Ir and NiAl, derived from measurements (three are those of functionals that match molecular beams, one of them RPBE), the mean absolute error was 0.41 eV (46% of the mean size) in rev-vdW-DF2, 0.50 (55%) in r²SCAN+rVV10, 0.35 (39%) in optB88-vdW and 0.16 (18%) in RPBE. On average rev-vdW-DF2 put the 7 from the gas 0.56 eV (77%) too low, the 5 splittings on the surface 0.29 eV (31%) too low and the 3 recombinations 0.28 eV (22%) too high. In rev-vdW-DF2, 29 differences between them of over 0.2 eV (0.87 on average) were 58% off, and 86% had the right sign. So rev-vdW-DF2 missed our pass mark (0.2 eV and 25%, with differences under 50% off and 85% right in sign). RPBE met it. Trends between faces are barely tested. No measured case had a halogen, a precursor or a large ligand, or was on Mo or a silicide.", "Against 9 binding energies of H, O and small molecules on Ru, Rh and Ir, derived from measurements, the mean absolute error was 0.33 eV (29% of the mean size) in rev-vdW-DF2, 0.49 (43%) in r²SCAN+rVV10, 0.33 (29%) in optB88-vdW and 0.29 (25%) in RPBE. In rev-vdW-DF2, all of them were too strong. RPBE's error is mostly that of NH₃ and two alkanes, which it binds too weakly or not at all. In rev-vdW-DF2, 7 differences between them of over 0.2 eV (0.61 on average) were 25% off, and 100% had the right sign. So rev-vdW-DF2 missed our pass mark (0.2 eV and 25%, with differences under 50% off and 85% right in sign). Trends between faces are barely tested. No measured case had a halogen, a precursor or a large ligand, or was on Mo or a compound."], "this_network": {"fragments": 43, "steps": {"with a saddle": 58, "with no saddle on their lowest proposed path": 3, "with an estimated top": 3}, "layers": 10}, "how_steps_are_given": "Each functional's list is the reaction energy and the barrier (electronic, in eV), and log10 of the rate constant per second at 200, 300 and 400 °C. All are for the bare face, and count from reactants that lie apart, so crowding changes them. A rate is the constant times each reactant's coverage, and a landing's is for one site at its dose's pressure. The bonds and the prefactor are rev-vdW-DF2's, and the prefactor goes with the electronic barrier at 300 °C. The lists of fastest steps rank only scissions, chosen transfers and desorption, and not additions or most other reverse steps, which may be faster.", "cycle": {"simulation": "rev-vdW-DF2's at 50 °C", "outcome": "growth, off the film's composition; the co-reactant by itself, from the clean face, goes on depositing its own metal", "its last cycle's balance for each Ni atom, to two figures, without traces but with side reactions, which an endless supply of gas can make huge": "Ni(CH2CHCH2)2(g) + 1.9 [AlH(CH3)2]2(g) + 3.7 AlH(CH3)2(g) → 0.37 Ni2Al3(s) + 0.24 NiAl3(s) + 1.9 Al(CH2CHCH2)(CH3)2(g) + 3.7 Al(CH3)3(g) + 0.053 CH3CHCH2(g) + 3.7 H2(g)", "doubt": "For its gases to leave at 50 °C, the model's crowding has to weaken their binding: Al(CH2CHCH2)(CH3)2's by at least 1.4 eV. On a real face they may stay, or react in another way.", "route": "One closed route along that cycle's net flows, for one unit of Ni2Al3. Others run beside it, so its net reaction needn't be the balance.", "net": {"reaction": "2 Ni(CH2CHCH2)2(g) + 13/2 [AlH(CH3)2]2(g) → Ni2Al3(s) + 4 Al(CH2CHCH2)(CH3)2(g) + 6 Al(CH3)3(g) + 13/2 H2(g)", "electronic energy, and free energy at 200, 300 and 400 °C with each gas at 1 bar, in eV": {"rev-vdW-DF2": [-0.5, -6.3, -7.42, -8.54], "r²SCAN+rVV10": [-0.16, -5.96, -7.08, -8.2], "optB88-vdW": [0.02, -5.78, -6.9, -8.03], "RPBE": [-0.5, -6.3, -7.41, -8.54]}, "agreement": "The functionals agree on the sign at 300 °C, where they differ by up to 0.52 eV, or 7% of its mean size.", "by_other_methods": {"about": "Enthalpy at 298 K, partly from measurement. The gases and the solid's free atoms are in each method, in Gaussians, with rev-vdW-DF2's vibrations. The atoms condense by their elements' measured enthalpies of sublimation (CRC Handbook, 2000), and a compound forms from its elements in rev-vdW-DF2. It has no spin–orbit coupling, whose lowering of a heavy atom would put deposition further downhill. No rate or simulation uses it. Against the tabulated enthalpies of 12 reductions of gaseous halides and oxides by H₂, the mean absolute error was 0.46 eV (20% of the mean size) in ωB97M-V, 0.55 (23%) in ωB97M(2) and 0.35 (15%) in CCSD(T). So ωB97M-V missed our pass mark (0.5 eV and 15%). On the 26 reactions by which the slabs' methods were checked, the mean absolute error was 0.72 eV (21% of the mean size) in ωB97M-V, 0.85 (25%) in ωB97M(2) and 0.32 (9.4%) in CCSD(T). On the 3 that burn ligands, the mean absolute error was 1.68 eV (2.7% of the mean size) in ωB97M-V, 1.68 (2.7%) in ωB97M(2) and 0.32 (2.1%) in CCSD(T) (on the 1 that gave a value). No scored case had Rh or Ir. The double hybrid ωB97M(2) can break down on Ni and Co complexes: it gives 4.0 eV for Ni(CO)4 → Ni + 4 CO, over twice CCSD(T)'s 1.9. No scored case had Co.", "enthalpy_at_25_°C_eV": {"CCSD(T)": 0.02, "ωB97M-V": -2.02, "ωB97M(2)": 1.83}}}, "doses": [{"dose": "Ni(CH2CHCH2)2", "sum": "2 Ni(CH2CHCH2)2(g) + 2 AlH2(CH3)* + 2 Al(CH3)* + 3 Al* → Ni2Al3(s) + 2 Al(CH2CHCH2)(CH3)2(g) + 2 AlH2(CH2CHCH2)*", "steps": [{"step": "Ni(CH2CHCH2)2(g) → Ni(CH2CHCH2)2*", "times": "2", "rev-vdW-DF2": [-3.7, 0.0, 3.8, 3.8, 3.8], "r²SCAN+rVV10": [-3.99, 0.0, 3.8, 3.8, 3.8], "optB88-vdW": [-3.73, 0.0, 3.8, 3.8, 3.8], "RPBE": [-2.12, 0.0, 3.8, 3.8, 3.8]}, {"step": "AlH2(CH3)* → AlH(CH3)* + H*", "times": "2", "rev-vdW-DF2": [-0.14, 0.38, 9.5, 10.2, 10.7], "r²SCAN+rVV10": [-0.11, 0.47, 8.6, 9.4, 10.0], "optB88-vdW": [-0.16, 0.38, 9.6, 10.2, 10.7], "RPBE": [-0.2, 0.36, 9.7, 10.3, 10.8], "bonds_at_the_saddle": "Al–H 3.11 Å", "log10_prefactor": 13.5}, {"step": "AlH(CH3)* → Al(CH3)* + H*", "times": "2", "rev-vdW-DF2": [-0.27, 0.37, 9.7, 10.3, 10.8], "r²SCAN+rVV10": [-0.23, 0.46, 8.7, 9.5, 10.1], "optB88-vdW": [-0.31, 0.37, 9.7, 10.4, 10.8], "RPBE": [-0.34, 0.35, 9.9, 10.5, 10.9], "bonds_at_the_saddle": "Al–H 2.79 Å", "log10_prefactor": 13.6}, {"step": "Ni(CH2CHCH2)2* → Ni(CH2CHCH2)* + CH2CHCH2*", "times": "4", "rev-vdW-DF2": [-1.14, 0.0, 13.0, 13.1, 13.1], "r²SCAN+rVV10": [-1.11, 0.0, 13.0, 13.1, 13.1], "optB88-vdW": [-1.18, 0.0, 13.0, 13.1, 13.1], "RPBE": [-1.3, 0.0, 13.0, 13.1, 13.1], "bonds_at_the_saddle": "Ni–C 2.76 Å", "log10_prefactor": 13.1}, {"step": "Ni(CH2CHCH2)* → Ni(CH2CHCH)* + H*", "times": "2", "rev-vdW-DF2": [-0.04, 0.85, 5.7, 7.0, 7.9], "r²SCAN+rVV10": [-0.02, 0.91, 5.0, 6.4, 7.4], "optB88-vdW": [-0.12, 0.84, 5.7, 7.0, 7.9], "RPBE": [-0.03, 0.93, 4.8, 6.2, 7.3], "bonds_at_the_saddle": "C–H 1.66 Å", "log10_prefactor": 14.4}, {"step": "Ni(CH2CHCH)* → Ni* + CH2CHCH*", "times": "2", "rev-vdW-DF2": [-0.01, 0.45, 8.5, 9.3, 9.9], "r²SCAN+rVV10": [0.32, 0.66, 6.3, 7.5, 8.3], "optB88-vdW": [-0.15, 0.37, 9.4, 10.0, 10.5], "RPBE": [-0.01, 0.5, 8.0, 8.9, 9.5], "bonds_at_the_saddle": "Ni–C 2.71 Å", "log10_prefactor": 13.3}, {"step": "Ni(CH2CHCH2)* + CH2CHCH* → Ni(CH2CHCH2)(CH2CHCH)*", "times": "2", "rev-vdW-DF2": [0.4, 1.05, 2.5, 4.4, 5.7], "r²SCAN+rVV10": [0.3, 1.16, 1.4, 3.5, 5.0], "optB88-vdW": [0.42, 0.97, 3.4, 5.1, 6.4], "RPBE": [0.49, 1.08, 2.2, 4.1, 5.5], "bonds_at_the_saddle": "Ni–C 2.94 Å", "log10_prefactor": 13.6}, {"step": "Ni(CH2CHCH2)(CH2CHCH)* + H* → Ni(CH2CHCH2)2*", "times": "2", "rev-vdW-DF2": [0.74, 1.5, -2.5, 0.3, 2.2], "r²SCAN+rVV10": [0.78, 1.52, -2.8, 0.0, 2.0], "optB88-vdW": [0.82, 1.6, -3.7, -0.7, 1.4], "RPBE": [0.73, 1.53, -2.9, -0.1, 1.9], "bonds_at_the_saddle": "C–H 1.62 Å", "log10_prefactor": 13.4}, {"step": "Al(CH3)* + CH2CHCH2* → Al(CH2CHCH2)(CH3)*", "times": "4", "rev-vdW-DF2": [1.09, 1.13, 0.4, 2.5, 3.9], "r²SCAN+rVV10": [1.19, 1.19, 0.2, 2.3, 3.8], "optB88-vdW": [1.17, 0.0, 2.1, 3.6], "RPBE": [1.22, 1.34, -1.9, 0.6, 2.3], "bonds_at_the_saddle": "Al–C 2.44 Å", "log10_prefactor": 12.4}, {"step": "Al(CH2CHCH2)(CH3)* → Al(CH2CHCH2)* + CH3*", "times": "2", "rev-vdW-DF2": [-0.45, 0.39, 8.1, 8.8, 9.3], "r²SCAN+rVV10": [-0.62, 0.23, 9.8, 10.2, 10.5], "optB88-vdW": [-0.38, 0.49, 7.1, 8.0, 8.6], "RPBE": [-0.25, 0.51, 6.9, 7.8, 8.4], "bonds_at_the_saddle": "Al–C 3.49 Å", "log10_prefactor": 12.2}, {"step": "Al(CH2CHCH2)(CH3)* + CH3* → Al(CH2CHCH2)(CH3)2*", "times": "2", "rev-vdW-DF2": [0.32, 0.63, 4.6, 5.8, 6.6], "r²SCAN+rVV10": [0.22, 0.48, 6.2, 7.1, 7.8], "optB88-vdW": [0.36, 0.72, 3.6, 5.0, 5.9], "RPBE": [0.51, 0.92, 1.5, 3.3, 4.5], "bonds_at_the_saddle": "Al–C 2.69 Å", "log10_prefactor": 11.3}, {"step": "Al(CH2CHCH2)(CH3)2* → Al(CH2CHCH2)(CH3)2(g)", "times": "2", "rev-vdW-DF2": [2.67, 2.67, -8.9, -3.9, -0.5], "r²SCAN+rVV10": [2.8, 2.8, -10.3, -5.1, -1.5], "optB88-vdW": [2.75, 2.75, -9.7, -4.6, -1.1], "RPBE": [1.39, 1.39, 4.8, 7.3, 9.1], "log10_prefactor": 19.5}, {"step": "Al(CH2CHCH2)* + H* → AlH(CH2CHCH2)*", "times": "2", "rev-vdW-DF2": [0.14, 0.57, 7.3, 8.4, 9.2], "r²SCAN+rVV10": [0.19, 0.66, 6.5, 7.7, 8.6], "optB88-vdW": [0.11, 0.58, 7.2, 8.3, 9.1], "RPBE": [0.12, 0.4, 9.2, 9.9, 10.5], "bonds_at_the_saddle": "Al–H 2.94 Å", "log10_prefactor": 13.4}, {"step": "AlH(CH2CHCH2)* + H* → AlH2(CH2CHCH2)*", "times": "2", "rev-vdW-DF2": [0.05, 0.5, 8.2, 9.1, 9.7], "r²SCAN+rVV10": [-0.04, 0.54, 7.7, 8.7, 9.4], "optB88-vdW": [0.11, 0.53, 7.8, 8.8, 9.5], "RPBE": [-0.01, 0.48, 8.5, 9.3, 10.0], "bonds_at_the_saddle": "Al–H 3.30 Å", "log10_prefactor": 13.5}, {"step": "Ni* → Ni(s)", "times": "2", "reaction_energy_eV": {"rev-vdW-DF2": 0.21, "r²SCAN+rVV10": -0.05, "optB88-vdW": 0.28, "RPBE": 0.38}}, {"step": "1/3 Ni(s) + Al* → 1/3 NiAl3(s)", "times": "6", "reaction_energy_eV": {"rev-vdW-DF2": -0.03, "r²SCAN+rVV10": -0.04, "optB88-vdW": 0.03, "RPBE": -0.04}}, {"step": "2/3 NiAl3(s) → 1/3 Ni2Al3(s) + Al*", "times": "3", "reaction_energy_eV": {"rev-vdW-DF2": -0.45, "r²SCAN+rVV10": -0.46, "optB88-vdW": -0.53, "RPBE": -0.43}}]}, {"dose": "AlH(CH3)2", "sum": "2 AlH2(CH2CHCH2)* + 13/2 [AlH(CH3)2]2(g) → 2 Al(CH2CHCH2)(CH3)2(g) + 6 Al(CH3)3(g) + 2 AlH2(CH3)* + 2 Al(CH3)* + 3 Al* + 13/2 H2(g)", "steps": [{"step": "AlH2(CH2CHCH2)* → AlH(CH2CHCH2)* + H*", "times": "2", "rev-vdW-DF2": [-0.05, 0.45, 8.9, 9.7, 10.3], "r²SCAN+rVV10": [0.04, 0.58, 7.5, 8.6, 9.3], "optB88-vdW": [-0.11, 0.43, 9.2, 9.9, 10.5], "RPBE": [0.01, 0.49, 8.5, 9.4, 10.0], "bonds_at_the_saddle": "Al–H 3.30 Å", "log10_prefactor": 13.7}, {"step": "[AlH(CH3)2]2(g) → 2 AlH(CH3)2*", "times": "13/2", "rev-vdW-DF2": [-2.8, 0.0, 4.8, 4.4, 2.9], "r²SCAN+rVV10": [-3.14, 0.0, 4.9, 4.8, 4.2], "optB88-vdW": [-2.72, 0.0, 4.8, 4.5, 3.1], "RPBE": [-1.59, 0.0, 4.7, 3.1, 1.5]}, {"step": "AlH(CH2CHCH2)* → AlH* + CH2CHCH2*", "times": "2", "note": "Its lowest proposed path had no saddle. Any further barrier is the height of a pose on that path over the lowest one.", "rev-vdW-DF2": [-0.72, 0.04, 12.6, 12.7, 12.7], "r²SCAN+rVV10": [-0.69, 0.0, 13.0, 13.1, 13.0], "optB88-vdW": [-0.76, 0.09, 12.1, 12.3, 12.3], "RPBE": [-0.94, 0.12, 11.8, 11.9, 12.1], "log10_prefactor": 13.0}, {"step": "AlH(CH3)2* → AlH(CH3)* + CH3*", "times": "13", "rev-vdW-DF2": [-0.66, 0.0, 12.6, 12.6, 12.6], "r²SCAN+rVV10": [-0.63, 0.02, 12.4, 12.4, 12.4], "optB88-vdW": [-0.71, 0.0, 12.7, 12.7, 12.7], "RPBE": [-0.81, 0.0, 12.7, 12.7, 12.6], "bonds_at_the_saddle": "Al–C 2.36 Å", "log10_prefactor": 12.6}, {"step": "AlH(CH3)* → Al(CH3)* + H*", "times": "10", "values": "as above"}, {"step": "Al(CH3)* + CH2CHCH2* → Al(CH2CHCH2)(CH3)*", "times": "2", "values": "as above"}, {"step": "AlH(CH3)* → AlH* + CH3*", "rev-vdW-DF2": [-0.22, 0.72, 4.8, 6.0, 6.9], "r²SCAN+rVV10": [-0.16, 0.81, 3.7, 5.2, 6.2], "optB88-vdW": [-0.27, 0.71, 4.9, 6.1, 7.0], "RPBE": [-0.18, 0.88, 3.0, 4.6, 5.7], "bonds_at_the_saddle": "Al–C 3.27 Å", "log10_prefactor": 12.3}, {"step": "Al(CH2CHCH2)(CH3)* + CH3* → Al(CH2CHCH2)(CH3)2*", "times": "2", "values": "as above"}, {"step": "Al(CH2CHCH2)(CH3)2* → Al(CH2CHCH2)(CH3)2(g)", "times": "2", "values": "as above"}, {"step": "Al(CH3)* + CH3* → Al(CH3)2*", "times": "6", "rev-vdW-DF2": [0.82, 0.88, 2.4, 4.0, 5.1], "r²SCAN+rVV10": [0.79, 0.94, 1.7, 3.4, 4.7], "optB88-vdW": [0.89, 0.9, 2.2, 3.8, 5.0], "RPBE": [0.97, 1.04, 0.7, 2.6, 3.9], "bonds_at_the_saddle": "Al–C 2.98 Å", "log10_prefactor": 11.7}, {"step": "Al(CH3)2* + CH3* → Al(CH3)3*, with no saddle by assumption", "times": "6", "note": "Many starts of Al(CH3)3* fell apart as they relaxed on the learned potential PET-MAD, so the simulation lets it split and rejoin with no saddle, beside any path that has one. DFT didn't test that.", "reaction_energy_eV": {"rev-vdW-DF2": 0.74, "r²SCAN+rVV10": 0.69, "optB88-vdW": 0.77, "RPBE": 0.96}}, {"step": "Al(CH3)3* → Al(CH3)3(g)", "times": "6", "rev-vdW-DF2": [1.49, 1.49, 3.5, 6.1, 7.9], "r²SCAN+rVV10": [1.74, 1.74, 0.9, 3.9, 6.0], "optB88-vdW": [1.47, 1.47, 3.7, 6.2, 8.0], "RPBE": [0.5, 0.5, 13.0, 13.1, 13.1], "log10_prefactor": 19.2}, {"step": "AlH* → Al* + H*", "times": "3", "rev-vdW-DF2": [-0.28, 0.42, 8.7, 9.4, 10.0], "r²SCAN+rVV10": [-0.34, 0.47, 8.2, 9.1, 9.7], "optB88-vdW": [-0.27, 0.46, 8.3, 9.1, 9.7], "RPBE": [-0.15, 0.58, 7.0, 8.1, 8.8], "bonds_at_the_saddle": "Al–H 2.79 Å", "log10_prefactor": 13.2}, {"step": "AlH(CH3)* + H* → AlH2(CH3)*", "times": "2", "rev-vdW-DF2": [0.14, 0.52, 7.7, 8.6, 9.3], "r²SCAN+rVV10": [0.11, 0.58, 7.0, 8.1, 8.8], "optB88-vdW": [0.16, 0.54, 7.5, 8.4, 9.1], "RPBE": [0.2, 0.56, 7.2, 8.2, 8.9], "bonds_at_the_saddle": "Al–H 3.11 Å", "log10_prefactor": 13.2}, {"step": "2 H* → H2*", "times": "13/2", "rev-vdW-DF2": [1.0, 1.2, 0.7, 2.9, 4.5], "r²SCAN+rVV10": [1.13, 1.35, -0.9, 1.6, 3.4], "optB88-vdW": [1.28, -0.2, 2.2, 3.9], "RPBE": [0.84, 1.16, 1.1, 3.3, 4.8], "bonds_at_the_saddle": "H–H 0.83 Å", "log10_prefactor": 13.5}, {"step": "H2* → H2(g)", "times": "13/2", "rev-vdW-DF2": [0.04, 0.04, 11.3, 11.2, 11.1], "r²SCAN+rVV10": [0.03, 0.03, 11.4, 11.3, 11.2], "optB88-vdW": [0.05, 0.05, 11.2, 11.1, 11.0], "RPBE": [0.0, 0.0, 11.7, 11.5, 11.4], "log10_prefactor": 11.5}]}]}, "competing_reactions": {"fastest_steps_of_each_reactant_and_ligand": {"Ni(CH2CHCH2)2*": [{"step": "Ni(CH2CHCH2)2* → Ni(CH2CHCH2)* + CH2CHCH2*", "values": "as above"}, {"step": "Ni(CH2CHCH2)2* → Ni(CH2CHCH2)(CH2CHCH)* + H*", "rev-vdW-DF2": [-0.74, 0.75, 6.8, 7.9, 8.8], "r²SCAN+rVV10": [-0.78, 0.74, 6.8, 8.0, 8.8], "optB88-vdW": [-0.82, 0.78, 6.5, 7.7, 8.6], "RPBE": [-0.73, 0.81, 6.2, 7.5, 8.4], "bonds_at_the_saddle": "C–H 1.62 Å", "log10_prefactor": 14.5}, {"step": "Ni(CH2CHCH2)2* + H* → Ni(CH2CHCH2)* + CH3CHCH2*", "note": "Its top isn't a converged saddle, but is held where a learned potential's was.", "rev-vdW-DF2": [-0.81, 2.7, 4.7, 6.2], "r²SCAN+rVV10": [-0.76, 1.16, 1.7, 3.9, 5.5], "optB88-vdW": [-0.8, 1.04, 3.0, 5.0, 6.4], "RPBE": [-1.13, 0.86, 4.8, 6.5, 7.7], "log10_prefactor": 14.1}, {"step": "Ni(CH2CHCH2)2* → Ni(CH2CHCH2)2(g)", "rev-vdW-DF2": [3.7, 3.7, -20.7, -13.8, -9.0], "r²SCAN+rVV10": [3.99, 3.99, -23.8, -16.4, -11.2], "optB88-vdW": [3.73, 3.73, -21.1, -14.1, -9.3], "RPBE": [2.12, 2.12, -3.9, 0.1, 2.8], "log10_prefactor": 18.7}], "AlH(CH3)2*": [{"step": "AlH(CH3)2* → AlH(CH3)* + CH3*", "values": "as above"}, {"step": "AlH(CH3)2* → Al(CH3)2* + H*", "rev-vdW-DF2": [-0.11, 0.43, 9.4, 10.1, 10.6], "r²SCAN+rVV10": [-0.07, 0.52, 8.3, 9.2, 9.9], "optB88-vdW": [-0.13, 0.42, 9.4, 10.1, 10.6], "RPBE": [-0.17, 0.42, 9.4, 10.1, 10.6], "bonds_at_the_saddle": "Al–H 3.35 Å", "log10_prefactor": 13.8}, {"step": "AlH(CH3)2* → AlH(CH3)2(g)", "rev-vdW-DF2": [2.17, 2.17, -4.7, -0.8, 1.9], "r²SCAN+rVV10": [2.44, 2.44, -7.5, -3.2, -0.1], "optB88-vdW": [2.15, 2.15, -4.4, -0.6, 2.1], "RPBE": [1.47, 1.47, 2.8, 5.3, 7.1], "log10_prefactor": 18.3}], "CH2CHCH2*": [{"step": "CH2CHCH2* → CH2CHCH* + H*", "rev-vdW-DF2": [-0.01, 1.28, 1.6, 3.7, 5.2], "r²SCAN+rVV10": [0.04, 1.34, 1.0, 3.2, 4.8], "optB88-vdW": [-0.06, 1.29, 1.4, 3.6, 5.1], "RPBE": [0.08, 1.29, 1.5, 3.6, 5.1], "bonds_at_the_saddle": "C–H 1.57 Å", "log10_prefactor": 15.0}], "CH3*": [{"step": "CH3* → CH2* + H*", "rev-vdW-DF2": [-0.2, 1.3, -0.3, 1.8, 3.4], "r²SCAN+rVV10": [-0.18, 1.35, -0.9, 1.4, 2.9], "optB88-vdW": [-0.26, 1.34, -0.7, 1.5, 3.0], "RPBE": [-0.08, 1.41, -1.5, 0.8, 2.5], "bonds_at_the_saddle": "C–H 1.59 Å", "log10_prefactor": 13.2}, {"step": "CH3* → CH3(g)", "rev-vdW-DF2": [2.71, 2.71, -12.1, -7.3, -4.0], "r²SCAN+rVV10": [2.61, 2.61, -11.1, -6.5, -3.3], "optB88-vdW": [2.72, 2.72, -12.2, -7.4, -4.1], "RPBE": [2.31, 2.31, -7.9, -3.9, -1.0], "log10_prefactor": 16.5}]}, "the_precursor_alone": {"about": "One dose and purge of the precursor on the clean face at 400 °C, in rev-vdW-DF2's simulation.", "gases_given_off_less_taken_up_per_nm2": {"H2(g)": 5.0, "Ni(CH2CHCH2)2(g)": -3.4, "CH3CHCH2(g)": 0.044}, "left_on_each_nm2": {"Ni*": 5.2, "CHCHCH*": 5.0, "Al(CH2CHCH2)*": 1.9}, "one_of_its_routes": "Ni(CH2CHCH2)2(g) → Ni* + 2 CHCHCH* + 2 H2(g)", "steps": [{"step": "Ni(CH2CHCH2)2(g) → Ni(CH2CHCH2)2*", "values": "as above"}, {"step": "Ni(CH2CHCH2)2* → Ni(CH2CHCH2)* + CH2CHCH2*", "values": "as above"}, {"step": "Ni(CH2CHCH2)* → Ni(CH2CHCH)* + H*", "values": "as above"}, {"step": "Ni(CH2CHCH)* → Ni* + CH2CHCH*", "values": "as above"}, {"step": "CH2CHCH2* → CH2CHCH* + H*", "values": "as above"}, {"step": "CH2CHCH* → CHCHCH* + H*", "times": "2", "rev-vdW-DF2": [-0.62, 0.88, 5.4, 6.9, 7.9], "r²SCAN+rVV10": [-0.79, 0.89, 5.3, 6.8, 7.8], "optB88-vdW": [-0.67, 0.88, 5.5, 6.9, 7.9], "RPBE": [-0.6, 0.88, 5.4, 6.9, 7.9], "bonds_at_the_saddle": "C–H 1.64 Å", "log10_prefactor": 14.6}, {"step": "2 H* → H2*", "times": "2", "values": "as above"}, {"step": "H2* → H2(g)", "times": "2", "values": "as above"}]}, "by_thermodynamics": {"about": "Each reactant's most favourable overall reaction by itself or with the film, whatever its rate, among the calculated solids and this network's gases, by rev-vdW-DF2's free energy at 300 °C.", "Ni(CH2CHCH2)2": {"reaction": "3/2 NiAl(s) + Ni(CH2CHCH2)2(g) → 1/2 Ni5Al3(s) + 7/2 C(s) + 5/2 CH4(g)", "electronic energy, and free energy at 200, 300 and 400 °C with each gas at 1 bar, in eV": {"rev-vdW-DF2": [-4.17, -4.91, -5.05, -5.19], "r²SCAN+rVV10": [-4.21, -4.95, -5.09, -5.23], "optB88-vdW": [-4.21, -4.95, -5.1, -5.23], "RPBE": [-3.55, -4.29, -4.43, -4.57]}, "agreement": "The functionals agree on the sign at 300 °C, where they differ by up to 0.67 eV, or 14% of its mean size."}, "AlH(CH3)2": {"reaction": "2 NiAl(s) + AlH(CH3)2(g) → Ni2Al3(s) + 1/4 C(s) + 7/4 CH4(g)", "electronic energy, and free energy at 200, 300 and 400 °C with each gas at 1 bar, in eV": {"rev-vdW-DF2": [-2.04, -1.97, -1.98, -1.99], "r²SCAN+rVV10": [-2.14, -2.07, -2.08, -2.09], "optB88-vdW": [-1.98, -1.91, -1.92, -1.93], "RPBE": [-1.93, -1.87, -1.88, -1.88]}, "agreement": "The functionals agree on the sign at 300 °C, where they differ by up to 0.20 eV, or 10% of its mean size."}}, "decomposition_in_the_gas": {"method": "Single points in Gaussian bases in our DFT code, on PBE0-D3(BJ) structures, for the single steps that a search with the learned potential OrbMol-v2 found likeliest. Saddles have transition-state theory's rates, and bonds that break without one a ceiling, from rejoining at every collision. The rates are for 10 Pa of the vapour in 100 Pa of N2, and are forward ones alone, so less is lost where the products rejoin. Surfaces, chains and routes of several steps aren't counted, and can be far faster. Against 5 measured rates of silanes' and aluminium alkyls' eliminations at high pressure, the rates were off by a mean factor of 18.1 in ωB97M-V, 19.8 in PBE0-D3(BJ) and 86.0 in r²SCAN-D4. As free-energy barriers, in ωB97M-V, 8 differences between them of over 0.2 eV (0.68 on average) were 29% off, and 100% had the right sign. So ωB97M-V missed our pass mark (tenfold, with differences under 50% off and 85% right in sign). No transition metal's rate was checked, nor the slowing at low pressure. These rates aren't in the simulation.", "Ni(CH2CHCH2)2": {"fastest_at_400_°C": "Ni(CH2CHCH2)2 → Ni + CH2CHCH2CH2CHCH2", "doubts": ["Some of these results are doubtful; see the notes after them."], "log10 of a ceiling on the calculated channels' forward rate per second at 200, 300 and 400 °C": {"ωB97M-V": [-9.1, -4.5, -1.2], "PBE0-D3(BJ)": [-11.0, -6.0, -2.5], "r²SCAN-D4": [-18.6, -11.8, -7.0], "ωB97M(2)": [-25.7, -17.7, -12.1], "CCSD(T)": [-18.4, -12.1, -7.7]}, "notes_on_the_results": {"doubts": ["The fastest channel, Ni(CH2CHCH2)2 → Ni + CH2CHCH2CH2CHCH2, needs a change of spin, so its real rate may be lower by many powers of ten.", "ωB97M-V's energy of Ni(CH2CHCH2)2 → Ni + CH2CHCH2CH2CHCH2 is 84 kJ/mol below CCSD(T)'s 334 (both electronic), so the main value is unsure.", "The energy of Ni(CH2CHCH2)2 → Ni + CH2CHCH2CH2CHCH2 by ωB97M(2) lies 66 kJ/mol outside the other functionals' 250 to 357 (all electronic). Either side may be wrong."]}}, "AlH(CH3)2": {"fastest_at_400_°C": "AlH(CH3)2 → AlH(CH3) + CH3", "log10 of a ceiling on the calculated channels' forward rate per second at 200, 300 and 400 °C": {"ωB97M-V": [-20.9, -14.0, -9.5], "PBE0-D3(BJ)": [-19.9, -12.5, -7.8], "r²SCAN-D4": [-18.8, -11.5, -6.9], "ωB97M(2)": [-21.1, -13.9, -9.3], "CCSD(T)": [-20.2, -13.2, -8.7]}, "notes_on_the_results": {"doubts": ["The splitting of Al2H2(CH3)4 or Al3H3(CH3)6 isn't counted as decomposition. In ωB97M-V, under 0.1% of the formula units in 10 Pa are single AlH(CH3)2 at 100 °C, and 99.9% at 400 °C. The total lacks their reactions with each other, and the oligomers' own channels."]}}}}, "simulated_growth": {"about": "Simulated every 25 °C. Growth is the metal's atoms a nm² in the last cycle, and counts from 0.15. It's unlimited, as in chemical vapour deposition, if it's over 30 or if a dose of the precursor by itself still deposits over a quarter as much after 200 to 1,900 s of it, on the shared steps, which lack any traps or routes that this cycle's add. That deposit may then still be changing, by tenfold or more. What one reactant deposits otherwise is named at about that share, and etching is a net loss of the metal. Such rates assume an endless supply of gas. Self-limited growth needn't be saturated, since the cycle may clear the residues that stop a reactant by itself. A window is where growth is self-limited, the metal's share of the deposit is within 9 at.% of the film's, the precursor doesn't go on depositing with its residues, and no foreign solid is named. One is named only if it's favoured at the end of every dose (in unlimited growth, of the precursor's), among the elements and the incomplete set of compounds, nearly all binary, that were calculated. The face also has to hold over one atom a nm² of each of its foreign elements, even if only in whole ligands, so a solid may be favoured within a window too. Of several, the one that gains most for each of its atoms is named, though another may be more stable. Where the cycles swing, and no solid passes that test in all of them, one that passes it in over half of them is named. All four functionals put every checked deposition from a halide, a carbonyl or RuO4 too far uphill, by about half of its enthalpy's mean size, so a lack of growth, or etching, may be false even where they agree.", "doubt": "Any metal from the precursor by itself grows at this compound face's rates, though it would soon cover the face, so such growth may be false. The precursor's carbon has no sink in the model's main runs, so any that stays shuts the face, and limits the growth by assumption. A lack of deposition by the precursor alone, or a window's upper end, is therefore no sign that it's stable. In the other limit, if its carbon can also become graphite with no barrier, which may be too easy, the precursor alone first goes on depositing at 575 °C in rev-vdW-DF2. Only bare C atoms and chains become graphite, so any other fragments can jam the face, and delay that by over 100 K. Near or below the simulated amounts of C*, DFT's layers rebuild the face or react, so their saturation is unsure, and a real face may go on reacting. Whether rev-vdW-DF2 has a window rests on which adsorbates are assumed to crowd each other.", "rev-vdW-DF2": {"outcomes": {"50 to 75 °C": "growth, off the film's composition; the co-reactant by itself, from the clean face, goes on depositing its own metal", "100 °C": "the cycles deposit an excess of the co-reactant's metal, with solid Al4C3 favoured; the co-reactant by itself, from the clean face, goes on depositing its own metal", "125 to 325 °C": "the cycles deposit an excess of the co-reactant's metal, with solid C favoured; the co-reactant by itself, from the clean face, goes on depositing its own metal", "350 to 375 °C": "the cycles deposit an excess of the co-reactant's metal, off the film's composition, with solid C favoured; the co-reactant by itself, from the clean face, goes on depositing its own metal", "400 to 525 °C": "the cycles deposit an excess of the co-reactant's metal, with solid C favoured; the co-reactant by itself, from the clean face, goes on depositing its own metal", "550 to 575 °C": "the cycles deposit an excess of the co-reactant's metal, off the film's composition, with solid C favoured; the co-reactant by itself, from the clean face, goes on depositing its own metal", "600 to 650 °C": "unlimited growth, off the film's composition, with solid C favoured; the co-reactant by itself, from the clean face, goes on depositing its own metal"}, "°C": [100, 150, 200, 250, 300, 350, 400], "Ni in a cycle": [0, 0, 0, 0, 0.015, 0.25, 0.012], "Al in a cycle": [29, 410, 2700, 12000, 110000, 440000, 1000000], "Ni from the precursor alone, with no sink for its carbon": [0, 0, 0, 0, 0, 0, 0], "Ni from the precursor alone, if its residues can form solids, and its carbon graphite, with no barrier": [0, 0, 0, 0, 0, 0, 0], "atoms from AlH(CH3)2 alone, in one dose after a long exposure of the clean face": [680, 8000, 54000, 220000, 560000, 840000, 1000000], "still_changing_in_the_last_cycle": "100, 175 to 275 and 375 °C", "C left in broken ligands by its first dose": [14, 14, 14, 14, 15, 15, 15]}, "r²SCAN+rVV10": {"outcomes": {"50 °C": "no growth of NiAl", "75 °C": "self-limited growth", "100 °C": "growth; the co-reactant by itself, from the clean face, goes on depositing its own metal", "125 to 150 °C": "the cycles deposit an excess of the co-reactant's metal, with solid Al4C3 favoured; the co-reactant by itself, from the clean face, goes on depositing its own metal", "175 to 350 °C": "the cycles deposit an excess of the co-reactant's metal, with solid C favoured; the co-reactant by itself, from the clean face, goes on depositing its own metal", "375 °C": "the cycles deposit an excess of the co-reactant's metal, off the film's composition, with solid C favoured; the co-reactant by itself, from the clean face, goes on depositing its own metal", "400 to 575 °C": "the cycles deposit an excess of the co-reactant's metal, with solid C favoured; the co-reactant by itself, from the clean face, goes on depositing its own metal", "600 to 625 °C": "the cycles deposit an excess of the co-reactant's metal, off the film's composition, with solid C favoured; the co-reactant by itself, from the clean face, goes on depositing its own metal", "650 °C": "unlimited growth, off the film's composition, with solid C favoured; the co-reactant by itself, from the clean face, goes on depositing its own metal"}, "°C": [100, 150, 200, 250, 300, 350, 400], "Ni in a cycle": [3.0, 0, 0, 0, 0, 0.079, 0.058], "Al in a cycle": [4.3, 23, 390, 4100, 28000, 160000, 1000000], "Ni from the precursor alone, with no sink for its carbon": [0, 0, 0, 0, 0, 0, 0], "Ni from the precursor alone, if its residues can form solids, and its carbon graphite, with no barrier": [0, 0, 0, 0, 0, 0, 0], "atoms from AlH(CH3)2 alone, in one dose after a long exposure of the clean face": [3.1, 140, 2600, 29000, 140000, 470000, 1000000], "earlier_cycles_that_did_grow_where_the_last_doesn't,_if_ten_or_more": {"50 °C": 59}, "C left in broken ligands by its first dose": [11, 14, 14, 15, 15, 15, 16], "at_50_°C_where_the_cycles_give_no_growth": {"left_on_each_nm2": {"AlH2(CH3)*": 8.4, "H*": 7.9, "Ni*": 5.6, "Ni(CH2CHCH2)*": 1.1}, "most_limiting_step": "2 H* → H2*, in the dose and purge of Ni(CH2CHCH2)2. Its barrier on the bare face is 1.35 eV. Made ten times faster both ways, it raises the growth a few cycles later from 0.13 to 0.74, the most of 20 tried that pile up no residue. Over the last 20 of 200 more cycles the mean growth is 0.71 with that haste, and 0.13 without."}}, "optB88-vdW": {"outcomes": {"50 to 75 °C": "growth, off the film's composition; the co-reactant by itself, from the clean face, goes on depositing its own metal", "100 to 150 °C": "the cycles deposit an excess of the co-reactant's metal, with solid Al4C3 favoured; the co-reactant by itself, from the clean face, goes on depositing its own metal", "175 to 375 °C": "the cycles deposit an excess of the co-reactant's metal, with solid C favoured; the co-reactant by itself, from the clean face, goes on depositing its own metal", "400 to 450 °C": "the cycles deposit an excess of the co-reactant's metal, off the film's composition, with solid C favoured; the co-reactant by itself, from the clean face, goes on depositing its own metal", "475 to 550 °C": "the cycles deposit an excess of the co-reactant's metal, with solid C favoured; the co-reactant by itself, from the clean face, goes on depositing its own metal", "575 to 600 °C": "unlimited growth, off the film's composition, with solid C favoured; the co-reactant by itself, from the clean face, goes on depositing its own metal", "625 to 650 °C": "unlimited growth, off the film's composition, with solid C favoured; the co-reactant by itself, from the clean face, goes on depositing its own metal; the precursor by itself deposits more if its residues can form Ni3C (which is unstable to its elements at 300 °C, and so stands for an impure film)"}, "°C": [100, 150, 200, 250, 300, 350, 400], "Ni in a cycle": [0.09, 0, 0, 0, 0, 0.012, 0.16], "Al in a cycle": [4.9, 40, 340, 1800, 7900, 52000, 180000], "Ni from the precursor alone, with no sink for its carbon": [0, 0, 0, 0, 0, 0, 0], "Ni from the precursor alone, if its residues can form solids, and its carbon graphite, with no barrier": [0, 0, 0, 0, 0, 0, 0], "atoms from AlH(CH3)2 alone, in one dose after a long exposure of the clean face": [100, 1300, 9800, 48000, 140000, 260000, 350000], "still_changing_in_the_last_cycle": "100 to 325 and 475 °C", "C left in broken ligands by its first dose": [13, 14, 14, 15, 15, 15, 16]}, "RPBE": {"outcomes": {"50 °C": "no growth of NiAl; the co-reactant by itself, from the clean face, goes on depositing its own metal", "75 to 100 °C": "no growth of NiAl", "125 °C": "no growth of NiAl, with solid Al4C3 favoured; the co-reactant by itself, from the clean face, goes on depositing its own metal", "150 to 550 °C": "the cycles deposit an excess of the co-reactant's metal, with solid C favoured; the co-reactant by itself, from the clean face, goes on depositing its own metal", "575 to 600 °C": "unlimited growth, off the film's composition, with solid C favoured; the co-reactant by itself, from the clean face, goes on depositing its own metal", "625 °C": "unlimited growth, off the film's composition, with solid C favoured; the co-reactant by itself, from the clean face, goes on depositing its own metal; the precursor by itself deposits more if its residues can form Ni3C (which is unstable to its elements at 300 °C, and so stands for an impure film)", "650 °C": "unlimited growth, off the film's composition, with solid C favoured; the co-reactant by itself, from the clean face, goes on depositing its own metal"}, "°C": [100, 150, 200, 250, 300, 350, 400], "Ni in a cycle": [0, 0, 0, 0, 0, 0, 0.032], "Al in a cycle": [0.1, 3.2, 53, 130, 160, 950, 61000], "Ni from the precursor alone, with no sink for its carbon": [0, 0, 0, 0, 0, 0, 0], "Ni from the precursor alone, if its residues can form solids, and its carbon graphite, with no barrier": [0, 0, 0, 0, 0, 0, 0], "atoms from AlH(CH3)2 alone, in one dose after a long exposure of the clean face": [0.091, 3.8, 65, 790, 6200, 31000, 64000], "still_changing_in_the_last_cycle": "100, 225 to 275 and 350 to 425 °C", "C left in broken ligands by its first dose": [12, 12, 12, 12, 12, 12, 12], "at_125_°C_where_the_cycles_give_no_growth": {"left_on_each_nm2": {"Al*": 11, "Al(CH3)*": 5.6, "CHCHCH*": 4.0, "H*": 1.3}, "most_limiting_step": "None was found within a few cycles, but making Ni(CH2CHCH2)* → Ni* + CH2CHCH2* ten times faster both ways helps later. Over the last 20 of 200 more cycles the mean growth is 1.2e-05 with that haste, and 5.3e-06 without. No other step was followed so long."}}, "rev-vdW-DF2, if every adsorbate crowds every other": {"50 °C": "self-limited growth", "75 °C": "no growth of NiAl", "100 °C": "self-limited growth, off the film's composition; a dose converts or removes nearly all of the main solid within reach, so the amounts may depend on that assumed depth", "125 to 275 °C": "no growth of NiAl, with solid C favoured; the co-reactant by itself, from the clean face, goes on depositing its own metal", "300 to 425 °C": "the cycles deposit an excess of the co-reactant's metal, with solid C favoured; the co-reactant by itself, from the clean face, goes on depositing its own metal", "450 to 575 °C": "the cycles deposit an excess of the co-reactant's metal, off the film's composition, with solid C favoured; the co-reactant by itself, from the clean face, goes on depositing its own metal", "600 to 650 °C": "unlimited growth, off the film's composition, with solid C favoured; the co-reactant by itself, from the clean face, goes on depositing its own metal"}}, "one_simulated_cycle": {"about": "Cycle 100 of rev-vdW-DF2's simulation at 50 °C, on each nm². Only the largest amounts are given.", "doses": [{"dose": "Ni(CH2CHCH2)2", "gases_given_off_less_taken_up": {"Ni(CH2CHCH2)2(g)": -3.5, "Al(CH2CHCH2)(CH3)2(g)": 3.4, "H2(g)": 3.2, "CH3CHCH2(g)": 0.18, "AlH(CH3)2(g)": 0.082}, "left_after_its_purge": {"H*": 6.2, "CHCHCH*": 4.4, "Al*": 3.4, "AlH2(CH2CHCH2)*": 3.2, "CH2CHCH2*": 0.066}, "change_in_solids": {"Ni2Al3(s)": 2.2, "NiAl3(s)": -1.3, "Ni3Al4(s)": 0.096}}, {"dose": "AlH(CH3)2", "gases_given_off_less_taken_up": {"Al(CH3)3(g)": 13, "AlH(CH3)2(g)": -13, "H2(g)": 9.8, "[AlH(CH3)2]2(g)": -6.7, "Al(CH2CHCH2)(CH3)2(g)": 3.3}, "left_after_its_purge": {"H*": 7.0, "Al*": 6.3, "AlH2(CH3)*": 6.0, "CHCHCH*": 4.4, "Al(CH3)*": 0.81, "AlH(CH3)*": 0.21}, "change_in_solids": {"NiAl3(s)": 2.1, "Ni2Al3(s)": -0.93, "Ni3Al4(s)": -0.085}}]}, "simulated_window_up_to_400_°C": {"rev-vdW-DF2": "none", "r²SCAN+rVV10": "75 °C", "optB88-vdW": "none", "RPBE": "none", "agreement": "The functionals disagree on whether there is one.", "rev-vdW-DF2, if every adsorbate crowds every other": "50 °C", "what the precursor's own deposition leaves of each window if its carbon can also become graphite with no barrier": {"r²SCAN+rVV10": "75 °C"}}}